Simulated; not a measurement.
{"material": "amorphous Ho₀.₉Si₀.₁O₁.₅₅ on GaN", "family": "amorphous insulators on GaN and silicon carbide", "design": {"channel": "GaN", "host": "Ho", "guest": "Si", "share": 0.1, "nitrogen": 0}, "what": "one periodic stack of partly crystallised Ho₀.₉Si₀.₁O₁.₅₅ and GaN(0001), with two interfaces", "formula": "Ga120Ho36H18N120O71Si4", "method": "Quenched from the melt with the learned potential PET-MAD, and partly relaxed in r²SCAN (our DFT code) with the channel's inner planes held. The barriers use this stack's line-up, HSE06 edges for the channel, and dielectric-dependent PBE0 edges for the vibrating glass. The channel is two mirrored halves, whose backs are capped with hydrogen and face each other across a gap.", "check_against_measurements": {"summary": "Barriers for holes were compared with 18 photoemission values from three groups, mostly of simple oxides on GaN. A change of insulator within one group's values was 0.63 eV off, against 1.03 eV for predicting no change, but among the metal oxides alone it was hardly better than predicting no change. Barriers for electrons failed the same check (1.6 eV off, no better than no change), and oxynitrides, the interface's own dipole and the other properties are unchecked.", "properties": {"barrier for holes": {"bar": "missed, with an error in a change of 0.63 eV, where 0.5 was allowed and predicting no change gives 1.03", "least_change_taken_as_resolved": "0.65 eV"}}, "failed": {"barrier for electrons": "an error in a change of 1.63 eV, against a bar of 0.50 and 1.60 for predicting no change"}}, "known_limit": "Against 12 measured cases on GaN and SiC, ten of this method's conduction edges were within about 0.8 eV, as often high as low. MgO's was about 3 eV too low, and that of an oxide of Al and Ti 1.5 eV too high. So a change in the barrier for electrons between insulators was no better than predicting none. Where our DFT code holds a lanthanide's 4f shell in the core, it uses pslibrary's PAW files with an added f projector. That projector was set by agreement with VASP, so a repeat in VASP isn't wholly independent.", "caveats": ["The learned potential treated Ho as Y. DFT has Ho with its 4f shell in the core, so the edges leave out any 4f levels.", "By our own rule, a cell is partly crystallised if its cations' strongest Bragg peak is over half a perfect crystal's. Glassy ones have 0.15 to 0.4 of it, and some lie between.", "The hybrid's gaps of these glasses can miss those of real films by about 2 eV either way. Silica's is 9.9 eV against a measured 8.9 (Afanas'ev and Stesmans, 2000), and MgO's barriers on GaN are 2.3 eV for holes and 0.1 for electrons, against a measured 1.2 and 2.8 (Supardan and colleagues, 2019)."], "quench_ps": 13.8, "partly_crystallised": true, "strongest_bragg_peak_of_the_cations": 0.543, "barriers_ev": {"electrons": 2.233, "holes": 0.443}, "r2scan_gap_at_one_k_point_ev": 2.228, "largest_force_left_ev_angstrom": 0.466, "structure_from_learned_potential": {"lattice_angstrom": [[9.567, 5.524, 0.0], [-9.567, 5.524, 0.0], [0.0, 0.0, 45.531]], "sites_fractional": [["Ga", 0.9984, 0.4935, 0.6187], ["Ga", 0.1724, 0.8348, 0.6164], ["Ga", 0.9986, 0.9993, 0.6173], ["Ga", 0.1653, 0.3324, 0.6151], ["Ga", 0.3324, 0.6651, 0.6064], ["Ga", 0.3311, 0.1669, 0.6178], ["Ga", 0.5032, 0.5042, 0.6186], ["Ga", 0.6679, 0.8288, 0.6163], ["Ga", 0.5039, 0.9961, 0.6165], ["Ga", 0.6581, 0.3232, 0.6168], ["Ga", 0.8343, 0.6656, 0.6159], ["Ga", 0.8312, 0.1667, 0.6159], ["N", 0.1627, 0.6626, 0.6023], ["N", 0.3378, 0.0026, 0.6029], ["N", 0.1649, 0.1655, 0.6025], ["N", 0.3352, 0.4986, 0.6019], ["N", 0.502, 0.8298, 0.6006], ["N", 0.4959, 0.3349, 0.6029], ["N", 0.6673, 0.6639, 0.6016], ["N", 0.8325, 0.9982, 0.6025], ["N", 0.6641, 0.1619, 0.601], ["N", 0.8319, 0.4941, 0.6042], ["N", 0.0042, 0.8345, 0.6025], ["N", 0.9998, 0.3327, 0.6017], ["Ga", 0.1632, 0.666, 0.5583], ["Ga", 0.3345, 0.0012, 0.5597], ["Ga", 0.1664, 0.1657, 0.5595], ["Ga", 0.3343, 0.4973, 0.5582], ["Ga", 0.5029, 0.8357, 0.5577], ["Ga", 0.4994, 0.3334, 0.5599], ["Ga", 0.6664, 0.666, 0.5592], ["Ga", 0.8337, 0.0001, 0.5595], ["Ga", 0.6665, 0.1663, 0.5589], ["Ga", 0.8328, 0.4987, 0.5602], ["Ga", 0.0003, 0.834, 0.5596], ["Ga", 0.9995, 0.3333, 0.5592], ["N", 0.0, 0.5, 0.5451], ["N", 0.1667, 0.8333, 0.5451], ["N", 0.0, 0.0, 0.5451], ["N", 0.1667, 0.3333, 0.5451], ["N", 0.3333, 0.6667, 0.5451], ["N", 0.3333, 0.1667, 0.5451], ["N", 0.5, 0.5, 0.5451], ["N", 0.6667, 0.8333, 0.5451], ["N", 0.5, 0.0, 0.5451], ["N", 0.6667, 0.3333, 0.5451], ["N", 0.8333, 0.6667, 0.5451], ["N", 0.8333, 0.1667, 0.5451], ["Ga", 0.0, 0.5, 0.5021], ["Ga", 0.1667, 0.8333, 0.5021], ["Ga", 0.0, 0.0, 0.5021], ["Ga", 0.1667, 0.3333, 0.5021], ["Ga", 0.3333, 0.6667, 0.5021], ["Ga", 0.3333, 0.1667, 0.5021], ["Ga", 0.5, 0.5, 0.5021], ["Ga", 0.6667, 0.8333, 0.5021], ["Ga", 0.5, 0.0, 0.5021], ["Ga", 0.6667, 0.3333, 0.5021], ["Ga", 0.8333, 0.6667, 0.5021], ["Ga", 0.8333, 0.1667, 0.5021], ["N", 0.1667, 0.6667, 0.4881], ["N", 0.3333, 1.0, 0.4881], ["N", 0.1667, 0.1667, 0.4881], ["N", 0.3333, 0.5, 0.4881], ["N", 0.5, 0.8333, 0.4881], ["N", 0.5, 0.3333, 0.4881], ["N", 0.6667, 0.6667, 0.4881], ["N", 0.8333, 1.0, 0.4881], ["N", 0.6667, 0.1667, 0.4881], ["N", 0.8333, 0.5, 0.4881], ["N", 0.0, 0.8333, 0.4881], ["N", 1.0, 0.3333, 0.4881], ["Ga", 0.1667, 0.6667, 0.4451], ["Ga", 0.3333, 1.0, 0.4451], ["Ga", 0.1667, 0.1667, 0.4451], ["Ga", 0.3333, 0.5, 0.4451], ["Ga", 0.5, 0.8333, 0.4451], ["Ga", 0.5, 0.3333, 0.4451], ["Ga", 0.6667, 0.6667, 0.4451], ["Ga", 0.8333, 1.0, 0.4451], ["Ga", 0.6667, 0.1667, 0.4451], ["Ga", 0.8333, 0.5, 0.4451], ["Ga", 0.0, 0.8333, 0.4451], ["Ga", 1.0, 0.3333, 0.4451], ["N", 0.0, 0.5, 0.431], ["N", 0.1667, 0.8333, 0.431], ["N", 0.0, 0.0, 0.431], ["N", 0.1667, 0.3333, 0.431], ["N", 0.3333, 0.6667, 0.431], ["N", 0.3333, 0.1667, 0.431], ["N", 0.5, 0.5, 0.431], ["N", 0.6667, 0.8333, 0.431], ["N", 0.5, 0.0, 0.431], ["N", 0.6667, 0.3333, 0.431], ["N", 0.8333, 0.6667, 0.431], ["N", 0.8333, 0.1667, 0.431], ["Ga", 0.0, 0.5, 0.3881], ["Ga", 0.1667, 0.8333, 0.3881], ["Ga", 0.0, 0.0, 0.3881], ["Ga", 0.1667, 0.3333, 0.3881], ["Ga", 0.3333, 0.6667, 0.3881], ["Ga", 0.3333, 0.1667, 0.3881], ["Ga", 0.5, 0.5, 0.3881], ["Ga", 0.6667, 0.8333, 0.3881], ["Ga", 0.5, 0.0, 0.3881], ["Ga", 0.6667, 0.3333, 0.3881], ["Ga", 0.8333, 0.6667, 0.3881], ["Ga", 0.8333, 0.1667, 0.3881], ["N", 0.1667, 0.6667, 0.374], ["N", 0.3333, 1.0, 0.374], ["N", 0.1667, 0.1667, 0.374], ["N", 0.3333, 0.5, 0.374], ["N", 0.5, 0.8333, 0.374], ["N", 0.5, 0.3333, 0.374], ["N", 0.6667, 0.6667, 0.374], ["N", 0.8333, 1.0, 0.374], ["N", 0.6667, 0.1667, 0.374], ["N", 0.8333, 0.5, 0.374], ["N", 0.0, 0.8333, 0.374], ["N", 1.0, 0.3333, 0.374], ["H", 0.3333, 1.0, 0.3516], ["H", 0.1667, 0.1667, 0.3516], ["H", 0.3333, 0.5, 0.3516], ["H", 0.5, 0.8333, 0.3516], ["H", 0.6667, 0.6667, 0.3516], ["H", 0.6667, 0.1667, 0.3516], ["H", 0.8333, 0.5, 0.3516], ["H", 0.0, 0.8333, 0.3516], ["H", 1.0, 0.3333, 0.3516], ["Ga", 0.988, 0.4907, 0.0002], ["Ga", 0.1684, 0.8294, 0.9994], ["Ga", 0.0031, 0.0016, 0.9985], ["Ga", 0.1644, 0.3372, 0.9989], ["Ga", 0.3358, 0.6668, 0.0007], ["Ga", 0.3325, 0.1681, 0.0], ["Ga", 0.4973, 0.4996, 0.9989], ["Ga", 0.6701, 0.8348, 0.997], ["Ga", 0.5004, 0.9988, 0.0089], ["Ga", 0.6612, 0.3355, 0.0035], ["Ga", 0.827, 0.6624, 0.003], ["Ga", 0.8339, 0.1639, 0.9981], ["N", 0.1625, 0.6605, 0.0133], ["N", 0.3317, 0.9981, 0.0144], ["N", 0.1657, 0.1681, 0.0136], ["N", 0.3345, 0.5005, 0.0141], ["N", 0.5042, 0.8339, 0.0147], ["N", 0.4946, 0.3339, 0.0153], ["N", 0.662, 0.6674, 0.0141], ["N", 0.8346, 0.9991, 0.0132], ["N", 0.6674, 0.1684, 0.0139], ["N", 0.8294, 0.4987, 0.0163], ["N", 0.0003, 0.8312, 0.0128], ["N", 0.9948, 0.3289, 0.0142], ["Ga", 0.1658, 0.6654, 0.0566], ["Ga", 0.3311, 1.0, 0.058], ["Ga", 0.1659, 0.1671, 0.0564], ["Ga", 0.3336, 0.4992, 0.0568], ["Ga", 0.501, 0.831, 0.058], ["Ga", 0.4986, 0.334, 0.0576], ["Ga", 0.6651, 0.6667, 0.0569], ["Ga", 0.8336, 0.9997, 0.0561], ["Ga", 0.6696, 0.1688, 0.058], ["Ga", 0.8341, 0.5005, 0.0583], ["Ga", 0.0003, 0.8338, 0.0566], ["Ga", 0.9999, 0.3327, 0.0567], ["N", 0.0, 0.5, 0.0711], ["N", 0.1667, 0.8333, 0.0711], ["N", 0.0, 0.0, 0.0711], ["N", 0.1667, 0.3333, 0.0711], ["N", 0.3333, 0.6667, 0.0711], ["N", 0.3333, 0.1667, 0.0711], ["N", 0.5, 0.5, 0.0711], ["N", 0.6667, 0.8333, 0.0711], ["N", 0.5, 0.0, 0.0711], ["N", 0.6667, 0.3333, 0.0711], ["N", 0.8333, 0.6667, 0.0711], ["N", 0.8333, 0.1667, 0.0711], ["Ga", 0.0, 0.5, 0.1141], ["Ga", 0.1667, 0.8333, 0.1141], ["Ga", 0.0, 0.0, 0.1141], ["Ga", 0.1667, 0.3333, 0.1141], ["Ga", 0.3333, 0.6667, 0.1141], ["Ga", 0.3333, 0.1667, 0.1141], ["Ga", 0.5, 0.5, 0.1141], ["Ga", 0.6667, 0.8333, 0.1141], ["Ga", 0.5, 0.0, 0.1141], ["Ga", 0.6667, 0.3333, 0.1141], ["Ga", 0.8333, 0.6667, 0.1141], ["Ga", 0.8333, 0.1667, 0.1141], ["N", 0.1667, 0.6667, 0.1281], ["N", 0.3333, 1.0, 0.1281], ["N", 0.1667, 0.1667, 0.1281], ["N", 0.3333, 0.5, 0.1281], ["N", 0.5, 0.8333, 0.1281], ["N", 0.5, 0.3333, 0.1281], ["N", 0.6667, 0.6667, 0.1281], ["N", 0.8333, 1.0, 0.1281], ["N", 0.6667, 0.1667, 0.1281], ["N", 0.8333, 0.5, 0.1281], ["N", 0.0, 0.8333, 0.1281], ["N", 1.0, 0.3333, 0.1281], ["Ga", 0.1667, 0.6667, 0.1711], ["Ga", 0.3333, 1.0, 0.1711], ["Ga", 0.1667, 0.1667, 0.1711], ["Ga", 0.3333, 0.5, 0.1711], ["Ga", 0.5, 0.8333, 0.1711], ["Ga", 0.5, 0.3333, 0.1711], ["Ga", 0.6667, 0.6667, 0.1711], ["Ga", 0.8333, 1.0, 0.1711], ["Ga", 0.6667, 0.1667, 0.1711], ["Ga", 0.8333, 0.5, 0.1711], ["Ga", 0.0, 0.8333, 0.1711], ["Ga", 1.0, 0.3333, 0.1711], ["N", 0.0, 0.5, 0.1852], ["N", 0.1667, 0.8333, 0.1852], ["N", 0.0, 0.0, 0.1852], ["N", 0.1667, 0.3333, 0.1852], ["N", 0.3333, 0.6667, 0.1852], ["N", 0.3333, 0.1667, 0.1852], ["N", 0.5, 0.5, 0.1852], ["N", 0.6667, 0.8333, 0.1852], ["N", 0.5, 0.0, 0.1852], ["N", 0.6667, 0.3333, 0.1852], ["N", 0.8333, 0.6667, 0.1852], ["N", 0.8333, 0.1667, 0.1852], ["Ga", 0.0, 0.5, 0.2282], ["Ga", 0.1667, 0.8333, 0.2282], ["Ga", 0.0, 0.0, 0.2282], ["Ga", 0.1667, 0.3333, 0.2282], ["Ga", 0.3333, 0.6667, 0.2282], ["Ga", 0.3333, 0.1667, 0.2282], ["Ga", 0.5, 0.5, 0.2282], ["Ga", 0.6667, 0.8333, 0.2282], ["Ga", 0.5, 0.0, 0.2282], ["Ga", 0.6667, 0.3333, 0.2282], ["Ga", 0.8333, 0.6667, 0.2282], ["Ga", 0.8333, 0.1667, 0.2282], ["N", 0.1667, 0.6667, 0.2422], ["N", 0.3333, 1.0, 0.2422], ["N", 0.1667, 0.1667, 0.2422], ["N", 0.3333, 0.5, 0.2422], ["N", 0.5, 0.8333, 0.2422], ["N", 0.5, 0.3333, 0.2422], ["N", 0.6667, 0.6667, 0.2422], ["N", 0.8333, 1.0, 0.2422], ["N", 0.6667, 0.1667, 0.2422], ["N", 0.8333, 0.5, 0.2422], ["N", 0.0, 0.8333, 0.2422], ["N", 1.0, 0.3333, 0.2422], ["H", 0.3333, 1.0, 0.2646], ["H", 0.1667, 0.1667, 0.2646], ["H", 0.3333, 0.5, 0.2646], ["H", 0.5, 0.8333, 0.2646], ["H", 0.6667, 0.6667, 0.2646], ["H", 0.6667, 0.1667, 0.2646], ["H", 0.8333, 0.5, 0.2646], ["H", 0.0, 0.8333, 0.2646], ["H", 1.0, 0.3333, 0.2646], ["Ho", 0.2302, 0.7221, 0.8679], ["O", 0.8461, 0.6891, 0.6554], ["O", 0.3954, 0.8574, 0.9054], ["O", 0.1975, 0.9127, 0.7731], ["O", 0.218, 0.5551, 0.9012], ["Ho", 0.2153, 0.2757, 0.8035], ["Ho", 0.0971, 0.0149, 0.8707], ["O", 0.0112, 0.9951, 0.9579], ["O", 0.047, 0.1667, 0.9011], ["O", 0.207, 0.6775, 0.8045], ["O", 0.8863, 0.3443, 0.8939], ["O", 0.2755, 0.0905, 0.9027], ["Ho", 0.9835, 0.7914, 0.9373], ["O", 0.3357, 0.37, 0.8912], ["O", 0.1836, 0.0028, 0.7117], ["Si", 0.4233, 0.5085, 0.8702], ["Ho", 0.8012, 0.5305, 0.7437], ["O", 0.3739, 0.8638, 0.7154], ["O", 0.0338, 0.5356, 0.8494], ["O", 0.7122, 0.0706, 0.8292], ["O", 0.6767, 0.8446, 0.957], ["O", 0.7806, 0.31, 0.8009], ["Si", 0.6622, 0.4959, 0.9474], ["Si", 0.6539, 0.1599, 0.8109], ["O", 0.059, 0.2932, 0.8306], ["Ho", 0.0007, 0.9235, 0.7502], ["O", 0.7202, 0.0984, 0.7121], ["O", 0.4138, 0.7263, 0.7636], ["O", 0.3554, 0.6922, 0.9614], ["O", 0.416, 0.8711, 0.8426], ["O", 0.4051, 0.5031, 0.7959], ["Ho", 0.1523, 0.6025, 0.9393], ["Ho", 0.576, 0.9439, 0.7446], ["Ho", 0.7984, 0.006, 0.6822], ["O", 0.5373, 0.6348, 0.8906], ["Ho", 0.9958, 0.7453, 0.8133], ["O", 0.9525, 0.4724, 0.9605], ["Ho", 0.2074, 0.7236, 0.7583], ["O", 0.8091, 0.6234, 0.8427], ["O", 0.6981, 0.4721, 0.7001], ["Ho", 0.0176, 0.4446, 0.8042], ["O", 0.4902, 0.9419, 0.6552], ["Ho", 0.4914, 0.3389, 0.6838], ["O", 0.5313, 0.0632, 0.786], ["O", 0.0334, 0.306, 0.7], ["Ho", 0.4522, 0.2551, 0.8717], ["O", 0.6866, 0.922, 0.8954], ["O", 0.3655, 0.21, 0.7879], ["Ho", 0.6294, 0.571, 0.8055], ["Ho", 0.3555, 0.137, 0.7457], ["Ho", 0.0831, 0.3637, 0.8752], ["O", 0.5085, 0.1807, 0.712], ["Ho", 0.7436, 0.7721, 0.8669], ["O", 0.553, 0.1753, 0.8383], ["Ho", 0.8765, 0.5288, 0.8777], ["O", 0.5226, 0.5008, 0.9572], ["O", 0.6046, 0.5293, 0.7575], ["O", 0.1822, 0.8292, 0.9586], ["O", 0.1919, 0.8332, 0.6565], ["Ho", 0.7697, 0.2935, 0.9329], ["O", 0.1571, 0.8682, 0.8468], ["Ho", 0.858, 0.0148, 0.928], ["Ho", 0.766, 0.2942, 0.6902], ["Ho", 0.9337, 0.2205, 0.7444], ["O", 0.172, 0.3621, 0.9597], ["Ho", 0.8336, 0.9758, 0.8059], ["O", 0.0142, 0.4768, 0.6596], ["Si", 0.1177, 0.4336, 0.6772], ["O", 0.3404, 0.161, 0.9605], ["O", 0.0494, 0.6844, 0.9053], ["O", 0.5098, 0.5213, 0.6594], ["Ho", 0.3753, 0.0099, 0.6817], ["O", 0.6518, 0.3566, 0.9634], ["O", 0.042, 0.0955, 0.7803], ["O", 0.9585, 0.0496, 0.7176], ["O", 0.5153, 0.4607, 0.8498], ["O", 0.6098, 0.2708, 0.6549], ["O", 0.7679, 0.0361, 0.7674], ["O", 0.7985, 0.6362, 0.9618], ["Ho", 0.1472, 0.1801, 0.6904], ["O", 0.1362, 0.3954, 0.769], ["Ho", 0.3964, 0.5157, 0.7495], ["O", 0.1787, 0.3551, 0.6554], ["Ho", 0.4154, 0.7049, 0.8124], ["O", 0.5646, 0.1593, 0.9058], ["O", 0.9945, 0.0032, 0.6585], ["Ho", 0.3703, 0.0155, 0.9311], ["O", 0.273, 0.1595, 0.8428], ["O", 0.6001, 0.7812, 0.7128], ["O", 0.8103, 0.1511, 0.958], ["O", 0.705, 0.4818, 0.9141], ["O", 0.8612, 0.3765, 0.7328], ["Ho", 0.5033, 0.7496, 0.9249], ["Ho", 0.3352, 0.0236, 0.8149], ["O", 0.3109, 0.1617, 0.6587], ["Ho", 0.0282, 0.8371, 0.6796], ["O", 0.8223, 0.1738, 0.6553], ["Ho", 0.581, 0.0142, 0.871], ["O", 0.8951, 0.7399, 0.7182], ["O", 0.2494, 0.5632, 0.6932], ["O", 0.6374, 0.7606, 0.8235], ["O", 0.8581, 0.7851, 0.7853], ["O", 0.6568, 0.8144, 0.6565], ["O", 0.9233, 0.9267, 0.8427], ["Ho", 0.6954, 0.6648, 0.6883], ["O", 0.9811, 0.607, 0.7752], ["Ho", 0.4411, 0.754, 0.682], ["Ho", 0.2309, 0.245, 0.9318], ["O", 0.3264, 0.5528, 0.8515], ["O", 0.3318, 0.3103, 0.7206], ["O", 0.9085, 0.8597, 0.9022]]}, "structure_after_r2scan": {"lattice_angstrom": [[9.567, 5.524, 0.0], [-9.567, 5.524, 0.0], [0.0, 0.0, 45.531]], "sites_fractional": [["Ga", 0.9991, 0.4941, 0.6185], ["Ga", 0.1722, 0.835, 0.6169], ["Ga", 0.0015, 0.0008, 0.6172], ["Ga", 0.1663, 0.3318, 0.6142], ["Ga", 0.3331, 0.6651, 0.6107], ["Ga", 0.3321, 0.1657, 0.6178], ["Ga", 0.5053, 0.5018, 0.6171], ["Ga", 0.6671, 0.8282, 0.6179], ["Ga", 0.5024, 0.9952, 0.6173], ["Ga", 0.6602, 0.3237, 0.6171], ["Ga", 0.8374, 0.6676, 0.6158], ["Ga", 0.8332, 0.1694, 0.617], ["N", 0.1648, 0.6637, 0.6029], ["N", 0.3379, 0.0018, 0.6028], ["N", 0.1671, 0.1655, 0.6021], ["N", 0.3366, 0.4999, 0.6021], ["N", 0.5024, 0.8289, 0.6017], ["N", 0.4975, 0.3322, 0.6024], ["N", 0.6699, 0.6667, 0.6019], ["N", 0.8325, 0.9987, 0.6036], ["N", 0.6652, 0.1611, 0.6017], ["N", 0.8328, 0.495, 0.604], ["N", 0.0059, 0.8363, 0.6021], ["N", 0.0001, 0.3325, 0.6015], ["Ga", 0.1647, 0.6662, 0.5591], ["Ga", 0.3345, 0.0011, 0.56], ["Ga", 0.1668, 0.1657, 0.5594], ["Ga", 0.3344, 0.4991, 0.5587], ["Ga", 0.5021, 0.8345, 0.5588], ["Ga", 0.4995, 0.3328, 0.5598], ["Ga", 0.6671, 0.667, 0.5595], ["Ga", 0.8333, 0.0001, 0.5603], ["Ga", 0.6665, 0.166, 0.5595], ["Ga", 0.8329, 0.4988, 0.5603], ["Ga", 0.001, 0.8344, 0.5596], ["Ga", 0.9991, 0.333, 0.5592], ["N", 0.0, 0.5, 0.5451], ["N", 0.1667, 0.8333, 0.5451], ["N", 0.0, 0.0, 0.5451], ["N", 0.1667, 0.3333, 0.5451], ["N", 0.3333, 0.6667, 0.5451], ["N", 0.3333, 0.1667, 0.5451], ["N", 0.5, 0.5, 0.5451], ["N", 0.6667, 0.8333, 0.5451], ["N", 0.5, 0.0, 0.5451], ["N", 0.6667, 0.3333, 0.5451], ["N", 0.8333, 0.6667, 0.5451], ["N", 0.8333, 0.1667, 0.5451], ["Ga", 0.0, 0.5, 0.5021], ["Ga", 0.1667, 0.8333, 0.5021], ["Ga", 0.0, 0.0, 0.5021], ["Ga", 0.1667, 0.3333, 0.5021], ["Ga", 0.3333, 0.6667, 0.5021], ["Ga", 0.3333, 0.1667, 0.5021], ["Ga", 0.5, 0.5, 0.5021], ["Ga", 0.6667, 0.8333, 0.5021], ["Ga", 0.5, 0.0, 0.5021], ["Ga", 0.6667, 0.3333, 0.5021], ["Ga", 0.8333, 0.6667, 0.5021], ["Ga", 0.8333, 0.1667, 0.5021], ["N", 0.1667, 0.6667, 0.4881], ["N", 0.3333, 1.0, 0.4881], ["N", 0.1667, 0.1667, 0.4881], ["N", 0.3333, 0.5, 0.4881], ["N", 0.5, 0.8333, 0.4881], ["N", 0.5, 0.3333, 0.4881], ["N", 0.6667, 0.6667, 0.4881], ["N", 0.8333, 1.0, 0.4881], ["N", 0.6667, 0.1667, 0.4881], ["N", 0.8333, 0.5, 0.4881], ["N", 0.0, 0.8333, 0.4881], ["N", 1.0, 0.3333, 0.4881], ["Ga", 0.1667, 0.6667, 0.4451], ["Ga", 0.3333, 1.0, 0.4451], ["Ga", 0.1667, 0.1667, 0.4451], ["Ga", 0.3333, 0.5, 0.4451], ["Ga", 0.5, 0.8333, 0.4451], ["Ga", 0.5, 0.3333, 0.4451], ["Ga", 0.6667, 0.6667, 0.4451], ["Ga", 0.8333, 1.0, 0.4451], ["Ga", 0.6667, 0.1667, 0.4451], ["Ga", 0.8333, 0.5, 0.4451], ["Ga", 0.0, 0.8333, 0.4451], ["Ga", 1.0, 0.3333, 0.4451], ["N", 0.0, 0.5, 0.431], ["N", 0.1667, 0.8333, 0.431], ["N", 0.0, 0.0, 0.431], ["N", 0.1667, 0.3333, 0.431], ["N", 0.3333, 0.6667, 0.431], ["N", 0.3333, 0.1667, 0.431], ["N", 0.5, 0.5, 0.431], ["N", 0.6667, 0.8333, 0.431], ["N", 0.5, 0.0, 0.431], ["N", 0.6667, 0.3333, 0.431], ["N", 0.8333, 0.6667, 0.431], ["N", 0.8333, 0.1667, 0.431], ["Ga", 0.0, 0.5, 0.3881], ["Ga", 0.1667, 0.8333, 0.3881], ["Ga", 0.0, 0.0, 0.3881], ["Ga", 0.1667, 0.3333, 0.3881], ["Ga", 0.3333, 0.6667, 0.3881], ["Ga", 0.3333, 0.1667, 0.3881], ["Ga", 0.5, 0.5, 0.3881], ["Ga", 0.6667, 0.8333, 0.3881], ["Ga", 0.5, 0.0, 0.3881], ["Ga", 0.6667, 0.3333, 0.3881], ["Ga", 0.8333, 0.6667, 0.3881], ["Ga", 0.8333, 0.1667, 0.3881], ["N", 0.1667, 0.6667, 0.374], ["N", 0.3333, 1.0, 0.374], ["N", 0.1667, 0.1667, 0.374], ["N", 0.3333, 0.5, 0.374], ["N", 0.5, 0.8333, 0.374], ["N", 0.5, 0.3333, 0.374], ["N", 0.6667, 0.6667, 0.374], ["N", 0.8333, 1.0, 0.374], ["N", 0.6667, 0.1667, 0.374], ["N", 0.8333, 0.5, 0.374], ["N", 0.0, 0.8333, 0.374], ["N", 1.0, 0.3333, 0.374], ["H", 0.3333, 1.0, 0.3516], ["H", 0.1667, 0.1667, 0.3516], ["H", 0.3333, 0.5, 0.3516], ["H", 0.5, 0.8333, 0.3516], ["H", 0.6667, 0.6667, 0.3516], ["H", 0.6667, 0.1667, 0.3516], ["H", 0.8333, 0.5, 0.3516], ["H", 0.0, 0.8333, 0.3516], ["H", 1.0, 0.3333, 0.3516], ["Ga", 0.9879, 0.4909, 0.9989], ["Ga", 0.1655, 0.8281, 0.9988], ["Ga", 0.0014, 0.0024, 0.9977], ["Ga", 0.1635, 0.3368, 0.9988], ["Ga", 0.3323, 0.6653, 0.9992], ["Ga", 0.3317, 0.1688, 0.9998], ["Ga", 0.4973, 0.5008, 0.9986], ["Ga", 0.6669, 0.8338, 0.9959], ["Ga", 0.4998, 0.9988, 0.0085], ["Ga", 0.6609, 0.3369, 0.0035], ["Ga", 0.8275, 0.664, 0.0023], ["Ga", 0.8323, 0.1643, 0.9974], ["N", 0.1612, 0.6604, 0.0131], ["N", 0.3305, 0.9976, 0.014], ["N", 0.1643, 0.1674, 0.0136], ["N", 0.3339, 0.5012, 0.0137], ["N", 0.5014, 0.8324, 0.014], ["N", 0.494, 0.3346, 0.0153], ["N", 0.6626, 0.6685, 0.0138], ["N", 0.8323, 0.9987, 0.0125], ["N", 0.6665, 0.1692, 0.0138], ["N", 0.8302, 0.5001, 0.0158], ["N", 0.9995, 0.8328, 0.0126], ["N", 0.9935, 0.3292, 0.0139], ["Ga", 0.1655, 0.6652, 0.0562], ["Ga", 0.3308, 0.9998, 0.0576], ["Ga", 0.1655, 0.167, 0.0562], ["Ga", 0.3335, 0.4995, 0.0564], ["Ga", 0.5007, 0.8304, 0.0574], ["Ga", 0.4983, 0.3341, 0.0574], ["Ga", 0.6653, 0.6669, 0.0565], ["Ga", 0.8333, 0.9996, 0.0556], ["Ga", 0.6695, 0.1689, 0.0577], ["Ga", 0.8345, 0.5009, 0.0578], ["Ga", 0.0001, 0.8341, 0.0563], ["Ga", 0.9995, 0.3328, 0.0564], ["N", 0.0, 0.5, 0.0711], ["N", 0.1667, 0.8333, 0.0711], ["N", 0.0, 0.0, 0.0711], ["N", 0.1667, 0.3333, 0.0711], ["N", 0.3333, 0.6667, 0.0711], ["N", 0.3333, 0.1667, 0.0711], ["N", 0.5, 0.5, 0.0711], ["N", 0.6667, 0.8333, 0.0711], ["N", 0.5, 0.0, 0.0711], ["N", 0.6667, 0.3333, 0.0711], ["N", 0.8333, 0.6667, 0.0711], ["N", 0.8333, 0.1667, 0.0711], ["Ga", 0.0, 0.5, 0.1141], ["Ga", 0.1667, 0.8333, 0.1141], ["Ga", 0.0, 0.0, 0.1141], ["Ga", 0.1667, 0.3333, 0.1141], ["Ga", 0.3333, 0.6667, 0.1141], ["Ga", 0.3333, 0.1667, 0.1141], ["Ga", 0.5, 0.5, 0.1141], ["Ga", 0.6667, 0.8333, 0.1141], ["Ga", 0.5, 0.0, 0.1141], ["Ga", 0.6667, 0.3333, 0.1141], ["Ga", 0.8333, 0.6667, 0.1141], ["Ga", 0.8333, 0.1667, 0.1141], ["N", 0.1667, 0.6667, 0.1281], ["N", 0.3333, 1.0, 0.1281], ["N", 0.1667, 0.1667, 0.1281], ["N", 0.3333, 0.5, 0.1281], ["N", 0.5, 0.8333, 0.1281], ["N", 0.5, 0.3333, 0.1281], ["N", 0.6667, 0.6667, 0.1281], ["N", 0.8333, 1.0, 0.1281], ["N", 0.6667, 0.1667, 0.1281], ["N", 0.8333, 0.5, 0.1281], ["N", 0.0, 0.8333, 0.1281], ["N", 1.0, 0.3333, 0.1281], ["Ga", 0.1667, 0.6667, 0.1711], ["Ga", 0.3333, 1.0, 0.1711], ["Ga", 0.1667, 0.1667, 0.1711], ["Ga", 0.3333, 0.5, 0.1711], ["Ga", 0.5, 0.8333, 0.1711], ["Ga", 0.5, 0.3333, 0.1711], ["Ga", 0.6667, 0.6667, 0.1711], ["Ga", 0.8333, 1.0, 0.1711], ["Ga", 0.6667, 0.1667, 0.1711], ["Ga", 0.8333, 0.5, 0.1711], ["Ga", 0.0, 0.8333, 0.1711], ["Ga", 1.0, 0.3333, 0.1711], ["N", 0.0, 0.5, 0.1852], ["N", 0.1667, 0.8333, 0.1852], ["N", 0.0, 0.0, 0.1852], ["N", 0.1667, 0.3333, 0.1852], ["N", 0.3333, 0.6667, 0.1852], ["N", 0.3333, 0.1667, 0.1852], ["N", 0.5, 0.5, 0.1852], ["N", 0.6667, 0.8333, 0.1852], ["N", 0.5, 0.0, 0.1852], ["N", 0.6667, 0.3333, 0.1852], ["N", 0.8333, 0.6667, 0.1852], ["N", 0.8333, 0.1667, 0.1852], ["Ga", 0.0, 0.5, 0.2282], ["Ga", 0.1667, 0.8333, 0.2282], ["Ga", 0.0, 0.0, 0.2282], ["Ga", 0.1667, 0.3333, 0.2282], ["Ga", 0.3333, 0.6667, 0.2282], ["Ga", 0.3333, 0.1667, 0.2282], ["Ga", 0.5, 0.5, 0.2282], ["Ga", 0.6667, 0.8333, 0.2282], ["Ga", 0.5, 0.0, 0.2282], ["Ga", 0.6667, 0.3333, 0.2282], ["Ga", 0.8333, 0.6667, 0.2282], ["Ga", 0.8333, 0.1667, 0.2282], ["N", 0.1667, 0.6667, 0.2422], ["N", 0.3333, 1.0, 0.2422], ["N", 0.1667, 0.1667, 0.2422], ["N", 0.3333, 0.5, 0.2422], ["N", 0.5, 0.8333, 0.2422], ["N", 0.5, 0.3333, 0.2422], ["N", 0.6667, 0.6667, 0.2422], ["N", 0.8333, 1.0, 0.2422], ["N", 0.6667, 0.1667, 0.2422], ["N", 0.8333, 0.5, 0.2422], ["N", 0.0, 0.8333, 0.2422], ["N", 1.0, 0.3333, 0.2422], ["H", 0.3333, 1.0, 0.2646], ["H", 0.1667, 0.1667, 0.2646], ["H", 0.3333, 0.5, 0.2646], ["H", 0.5, 0.8333, 0.2646], ["H", 0.6667, 0.6667, 0.2646], ["H", 0.6667, 0.1667, 0.2646], ["H", 0.8333, 0.5, 0.2646], ["H", 0.0, 0.8333, 0.2646], ["H", 1.0, 0.3333, 0.2646], ["Ho", 0.212, 0.7247, 0.8646], ["O", 0.858, 0.6995, 0.6548], ["O", 0.3817, 0.8528, 0.9063], ["O", 0.1987, 0.9313, 0.7737], ["O", 0.2112, 0.556, 0.8976], ["Ho", 0.2108, 0.3062, 0.8053], ["Ho", 0.0798, 0.017, 0.8706], ["O", 0.007, 0.9993, 0.9568], ["O", 0.0325, 0.1621, 0.9002], ["O", 0.2016, 0.6726, 0.8097], ["O", 0.8713, 0.3387, 0.8938], ["O", 0.2474, 0.0618, 0.9041], ["Ho", 0.9812, 0.7961, 0.9351], ["O", 0.3387, 0.3579, 0.8969], ["O", 0.1902, 0.0189, 0.7123], ["Si", 0.4061, 0.4804, 0.8716], ["Ho", 0.812, 0.5332, 0.7431], ["O", 0.3654, 0.8651, 0.7189], ["O", 0.0232, 0.5232, 0.8514], ["O", 0.6944, 0.0775, 0.8289], ["O", 0.6645, 0.8405, 0.9558], ["O", 0.7527, 0.3369, 0.8091], ["Si", 0.6638, 0.5006, 0.9474], ["Si", 0.637, 0.1754, 0.8144], ["O", 0.0131, 0.2615, 0.8293], ["Ho", 0.0072, 0.9439, 0.7495], ["O", 0.673, 0.045, 0.7077], ["O", 0.4308, 0.7751, 0.7699], ["O", 0.3425, 0.6843, 0.9598], ["O", 0.4181, 0.8428, 0.8465], ["O", 0.4081, 0.5065, 0.7932], ["Ho", 0.1454, 0.6053, 0.9358], ["Ho", 0.5716, 0.9842, 0.7511], ["Ho", 0.8112, 0.013, 0.681], ["O", 0.5119, 0.6288, 0.887], ["Ho", 0.9709, 0.7697, 0.8138], ["O", 0.9531, 0.47, 0.9593], ["Ho", 0.2145, 0.741, 0.7651], ["O", 0.8026, 0.6248, 0.8429], ["O", 0.6961, 0.4691, 0.7012], ["Ho", 0.9944, 0.455, 0.8057], ["O", 0.481, 0.9401, 0.6557], ["Ho", 0.4944, 0.3367, 0.6827], ["O", 0.523, 0.0982, 0.7868], ["O", 0.0793, 0.348, 0.7035], ["Ho", 0.4334, 0.2357, 0.8769], ["O", 0.6734, 0.9147, 0.8948], ["O", 0.3522, 0.2295, 0.7885], ["Ho", 0.6059, 0.5276, 0.8105], ["Ho", 0.3585, 0.151, 0.7468], ["Ho", 0.0644, 0.3572, 0.8733], ["O", 0.5118, 0.1782, 0.7133], ["Ho", 0.7269, 0.7661, 0.8656], ["O", 0.5232, 0.1615, 0.8417], ["Ho", 0.8624, 0.5226, 0.8771], ["O", 0.5271, 0.5086, 0.9576], ["O", 0.6247, 0.5105, 0.7629], ["O", 0.1731, 0.8246, 0.9581], ["O", 0.1873, 0.8417, 0.657], ["Ho", 0.7618, 0.2912, 0.933], ["O", 0.149, 0.8781, 0.8449], ["Ho", 0.843, 0.0074, 0.927], ["Ho", 0.7372, 0.2647, 0.6932], ["Ho", 0.9648, 0.2456, 0.746], ["O", 0.1646, 0.3522, 0.9597], ["Ho", 0.8584, 0.0263, 0.8062], ["O", 0.0144, 0.4747, 0.6586], ["Si", 0.1311, 0.4466, 0.6745], ["O", 0.3341, 0.1585, 0.9603], ["O", 0.036, 0.6817, 0.9036], ["O", 0.5244, 0.5128, 0.657], ["Ho", 0.3669, 0.0033, 0.6838], ["O", 0.6534, 0.3616, 0.9636], ["O", 0.0514, 0.129, 0.7771], ["O", 0.9664, 0.07, 0.7164], ["O", 0.5096, 0.4358, 0.854], ["O", 0.6154, 0.2725, 0.6552], ["O", 0.7766, 0.0782, 0.7681], ["O", 0.8038, 0.6417, 0.9611], ["Ho", 0.1577, 0.1938, 0.6903], ["O", 0.1169, 0.4117, 0.7746], ["Ho", 0.45, 0.5241, 0.7471], ["O", 0.1698, 0.3433, 0.6543], ["Ho", 0.4141, 0.6933, 0.8135], ["O", 0.5507, 0.1536, 0.9077], ["O", 0.0029, 0.0123, 0.6584], ["Ho", 0.359, 0.0061, 0.9324], ["O", 0.2577, 0.1676, 0.845], ["O", 0.5617, 0.6959, 0.7163], ["O", 0.8011, 0.1473, 0.9574], ["O", 0.7018, 0.4834, 0.914], ["O", 0.8471, 0.3579, 0.734], ["Ho", 0.4884, 0.7427, 0.9228], ["Ho", 0.3182, 0.0503, 0.8148], ["O", 0.3147, 0.1625, 0.6587], ["Ho", 0.0292, 0.8485, 0.6806], ["O", 0.8292, 0.181, 0.6571], ["Ho", 0.5673, 0.0067, 0.8717], ["O", 0.8949, 0.7486, 0.7185], ["O", 0.2745, 0.5917, 0.679], ["O", 0.6203, 0.7236, 0.8246], ["O", 0.8708, 0.8399, 0.7845], ["O", 0.6604, 0.818, 0.659], ["O", 0.9097, 0.9212, 0.8412], ["Ho", 0.6978, 0.6571, 0.6868], ["O", 0.9777, 0.6237, 0.7777], ["Ho", 0.4605, 0.7769, 0.6884], ["Ho", 0.2058, 0.2228, 0.9329], ["O", 0.292, 0.477, 0.8484], ["O", 0.3485, 0.3216, 0.7206], ["O", 0.896, 0.8599, 0.9016]]}, "definitions": "The barrier for holes is the channel's valence edge less the insulator's, and that for electrons is the insulator's conduction edge less the channel's. By our own rule, the glass's valence edge passes over one filled level for every 20 anions, which in oxides usually puts it 0.2 to 0.7 eV under the highest, and with nitrogen can put it further. Its conduction edge passes over up to as many empty levels that are spread over fewer than ten atoms.", "run_times": ["r²SCAN and HSE06 on the channel's crystal in our DFT code (4 atoms): 11 s on 16 vCPUs (Intel Xeon).", "melt, quench and vibrations of the glass with PET-MAD, 6 runs (102 atoms): 1,659 to 2,259 s each on 4 vCPUs (AMD EPYC).", "r²SCAN relaxation of the glass in our DFT code, 6 runs (102 atoms): 188 to 782 s each on 16 vCPUs (AMD EPYC, Intel Xeon).", "levels of the glass in our DFT code, once with HSE06 and twice with dielectric-dependent PBE0, 6 runs (102 atoms): 270 to 829 s each on 16 vCPUs (AMD EPYC, Intel Xeon).", "melt and quench of the insulator on the channel with PET-MAD, 10 runs (279 atoms): 706 to 2,506 s each on 16 vCPUs (AMD EPYC, Intel Xeon).", "r²SCAN relaxation of the stack in our DFT code, 10 runs (369 atoms): 533 to 1,353 s each on 16 vCPUs (AMD EPYC, Intel Xeon)."]}